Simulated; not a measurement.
{"formula": "BaLaMnNbO6", "space_group": "P1", "property": "electric field gradients and quadrupole couplings", "method": {"name": "r²SCAN+U (U = 1.7 eV on Mn)", "program": "dft", "known_error": "In our tests on 74 crystals, none a known magnet or with a U, 83 quadrupole couplings lay typically 10% from the measured ones, but small ones can be far off, and in four salts with nearly degenerate d orbitals Fe's Mössbauer splittings were mostly 1.6 to 3 times too large."}, "notes": ["The gradients are for atoms at rest. Vzz is the tensor's principal value of largest size. A coupling is the size of eQVzz/h, for the isotope's tabulated quadrupole moment Q (Stone, IAEA, INDC(NDS)-0833, 2021). A site's number counts its element's sites in the structure's order.", "The gradients are those of the magnetic state, whose order, uneven filling of the orbitals or slight distortion can give a site a gradient or an asymmetry that the structure's symmetry forbids. Where it makes a site's atoms differ, the largest is given. An NQR line leaves out the hyperfine field of that order, which would split it.", "The remaining notes are on the crystal's structure and ground state.", "In our tests on oxides of divalent Mn or Ni, the gap in r²SCAN with a U was mostly too narrow, by up to 1.8 eV.", "r²SCAN+U can choose the wrong magnetic order, or give one to a crystal that really has none."], "caution": "Some of these results are doubtful; see the notes after them.", "values": {"sites": {"Ba": {"Vzz_1e21_V_per_m2": -8.75, "asymmetry": 0.33, "isotope": "137Ba", "quadrupole_coupling_size_MHz": 49.9, "highest_NQR_line_MHz": 25.4}, "La": {"Vzz_1e21_V_per_m2": -11.1, "asymmetry": 0.35, "isotope": "139La", "quadrupole_coupling_size_MHz": 55.3, "highest_NQR_line_MHz": 11.7}, "Mn": {"Vzz_1e21_V_per_m2": -0.87, "asymmetry": 0.23, "isotope": "55Mn", "quadrupole_coupling_size_MHz": 6.98, "highest_NQR_line_MHz": 2.07}, "Nb": {"Vzz_1e21_V_per_m2": 1.14, "asymmetry": 0.89, "Vzz_axis": "at 65° to its shortest bond (to O)", "isotope": "93Nb", "quadrupole_coupling_size_MHz": 8.83, "highest_NQR_line_MHz": 1.37}, "O1": {"Vzz_1e21_V_per_m2": 1.87, "asymmetry": 0.94, "isotope": "17O", "quadrupole_coupling_size_MHz": 1.15, "highest_NQR_line_MHz": 0.308}, "O2": {"Vzz_1e21_V_per_m2": 1.93, "asymmetry": 0.68, "isotope": "17O", "quadrupole_coupling_size_MHz": 1.19, "highest_NQR_line_MHz": 0.333}, "O3": {"Vzz_1e21_V_per_m2": 1.61, "asymmetry": 0.86, "isotope": "17O", "quadrupole_coupling_size_MHz": 0.996, "highest_NQR_line_MHz": 0.27}, "O4": {"Vzz_1e21_V_per_m2": -1.77, "asymmetry": 0.83, "isotope": "17O", "quadrupole_coupling_size_MHz": 1.09, "highest_NQR_line_MHz": 0.297}, "O5": {"Vzz_1e21_V_per_m2": 1.62, "asymmetry": 0.43, "isotope": "17O", "quadrupole_coupling_size_MHz": 1.01, "highest_NQR_line_MHz": 0.292}, "O6": {"Vzz_1e21_V_per_m2": -1.93, "asymmetry": 0.97, "isotope": "17O", "quadrupole_coupling_size_MHz": 1.19, "highest_NQR_line_MHz": 0.318}}}, "structure": {"cell": {"a": 5.767, "b": 5.76, "c": 5.759, "alpha": 90.42, "beta": 119.45, "gamma": 119.49}, "sites": [["Ba", "1a", 0, 0, 0], ["La", "1a", 0.0035, 0.5163, 0.4869], ["Mn", "1a", 0.5026, 0.2529, 0.75], ["Nb", "1a", 0.5025, 0.7498, 0.2528], ["O", "1a", 0.0226, 0.5321, 0.0577], ["O", "1a", 0.4651, 0.5467, 0.5311], ["O", "1a", 0.4629, 0.9168, 0.95], ["O", "1a", 0.4957, 0.4598, 0.0626], ["O", "1a", 0.5923, 0.0866, 0.4827], ["O", "1a", 0.984, 0.9446, 0.4821]], "relaxed_in": "r²SCAN+U (U = 1.7 eV on Mn)", "starting_structure": "a calculated one from the Alexandria database"}, "ground_state": {"method": "r²SCAN+U", "program": "dft", "energy_above_hull_meV_per_atom": 21, "magnetic_order": "antiferromagnetic"}, "notes_on_the_results": {"notes": ["By Löwdin's projections, Nb's d orbitals hold 3.09 electrons, and dxy + dx²−y² − (dxz + dyz)/2 − dz² is +0.02, with z along the axis of Vzz. These counts move charge from anions to cations, so they compare only between sites with like neighbours, and to about 0.03 electron. A positive imbalance makes Vzz more positive, but uneven p orbitals, which aren't counted, often outweigh it.", "Where the asymmetry is near 1, Vzz's sign and axis say little.", "The remaining notes are on the crystal's structure and ground state.", "In rougher runs, whose k-points may differ, another magnetic order lies only 1.7 meV per Mn above the one that is given, and has a gap in r²SCAN+U that is about 0.4 eV narrower."]}, "run_times": {"this_property": ["r²SCAN+U single point with electric field gradients (20 atoms, 180 k-points, spin-polarised): 95 s on 16 vCPUs (AMD EPYC).", "r²SCAN+U single point (20 atoms, 180 k-points, spin-polarised): 2.1 min on 16 vCPUs (AMD EPYC).", "Together these used 60 vCPU-minutes."]}}